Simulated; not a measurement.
{"formula": "LiFe2F6", "space_group": "P4_2nm", "property": "dielectric response", "method": {"name": "r²SCAN+U (U = 2.5 eV on Fe) finite displacements for the vibrations and the Born charges, by forces and Berry phases, and HSE06 perturbation theory for the electronic permittivity, at 0 K, in its magnetic order and averaged over that order's domains", "program": "dft", "known_error": "In our tests of this method on magnetic insulators in which HSE06 gave a value, most of them with a U, the electronic permittivity was typically 5% from the measured one (12 crystals, whose mean errors reached 10%), and the static one typically 7% (15, many measured at room temperature, whose mean errors reached 21%)."}, "notes": ["Perturbation theory here doesn't take r²SCAN with spin, so the electronic permittivity is HSE06's, on the same structure.", "The indices and the reflectance, at normal incidence, hold well below the gap and above the vibrations, and the polarisability is by Clausius and Mossotti's relation. A single permittivity is a mean over directions, and the single index and the reflectance follow from the mean electronic permittivity. The principal indices are listed lowest first, and the birefringence is their spread.", "Tensors have x along a and y in the plane of a and b, and a Born tensor is that of the atom at its site's listed position, with a row for each direction of the field. An element's sites are numbered in the structure's order.", "The listed frequencies are harmonic, at Γ and transverse, with each degenerate set given once. Stability away from Γ wasn't calculated.", "The static permittivity is for a cell that keeps its shape, so it leaves out any part from a piezoelectric strain.", "The remaining notes are on the crystal's structure and ground state.", "In our tests on five chlorides and bromides, the gap in r²SCAN with a U was up to 1.5 eV too narrow. We have tested no fluoride, whose gap may be several eV too narrow.", "r²SCAN+U can choose the wrong magnetic order, or give one to a crystal that really has none."], "caution": "Some of these results are doubtful; see the notes after them.", "values": {"static_permittivity": 7.62, "electronic_permittivity": 2.53, "ionic_permittivity": 5.09, "refractive_index": 1.59, "principal_refractive_indices": [1.558, 1.558, 1.656], "birefringence": 0.098, "reflectance_below_the_gap": 0.052, "electronic_polarisability_Å3_per_formula_unit": 8.16, "static_permittivity_tensor": [[7.78, 0, 0], [0, 7.78, 0], [0, 0, 7.3]], "electronic_permittivity_tensor": [[2.43, 0, 0], [0, 2.43, 0], [0, 0, 2.74]], "born_charges_e": [{"site": "Li", "mean": 1.17, "tensor": [[1.15, -0.07, 0], [-0.07, 1.15, 0], [0, 0, 1.2]]}, {"site": "Fe1", "mean": 2.22, "tensor": [[2.27, -0.29, 0], [-0.29, 2.27, 0], [0, 0, 2.12]]}, {"site": "Fe2", "mean": 3.47, "tensor": [[3.34, -0.23, 0], [-0.23, 3.34, 0], [0, 0, 3.73]]}, {"site": "F1", "mean": -1.08, "tensor": [[-0.94, -0.25, 0.11], [-0.25, -0.94, 0.11], [-0.01, -0.01, -1.37]]}, {"site": "F2", "mean": -1.19, "tensor": [[-1.16, -0.48, -0.32], [-0.48, -1.16, -0.32], [-0.3, -0.3, -1.24]]}, {"site": "F3", "mean": -1.16, "tensor": [[-1.27, -0.57, 0.14], [-0.57, -1.27, 0.14], [0.23, 0.23, -0.92]]}], "infrared_active_frequencies_cm-1": [82, 142, 162, 192, 193, 214, 240, 264, 283, 295, 310, 322, 333, 343, 352, 374, 403, 408, 444, 462, 474, 531], "permittivity_that_each_adds": [0.11, 0.05, 0.02, 0.0, 1.25, 0.69, 0.03, 0.07, 0.04, 1.04, 0.01, 0.0, 0.19, 0.29, 0.23, 0.02, 0.06, 0.09, 0.47, 0.32, 0.1, 0.02], "other_optical_frequencies_cm-1": [65, 116, 154, 156, 164, 202, 253, 268, 303, 318, 354, 418, 453, 536, 563], "highest_polar_longitudinal_frequency_cm-1": 598}, "structure": {"cell": {"a": 4.666, "c": 9.287}, "sites": [["Li", "2a", 0, 0, 0], ["Fe", "2a", 0, 0, 0.3301], ["Fe", "2a", 0, 0, 0.6624], ["F", "4c", 0.1986, 0.1986, 0.5072], ["F", "4c", 0.1952, 0.1952, 0.8222], ["F", "4c", 0.2074, 0.2074, 0.1606]], "relaxed_in": "r²SCAN+U (U = 2.5 eV on Fe)", "starting_structure": "a measured one from the Crystallography Open Database"}, "ground_state": {"method": "r²SCAN+U", "program": "dft", "energy_above_hull_meV_per_atom": 0, "magnetic_order": "antiferromagnetic"}, "notes_on_the_results": {"notes": ["Of the 5.09 that the ions add to the mean permittivity, 1.25 comes from the vibration at 193 cm⁻¹ (kinetic energy 75% F and 24% Fe), 1.04 from that at 295 cm⁻¹ (57% F, 24% Li and 19% Fe) and 0.69 from that at 214 cm⁻¹ (62% F, 19% Li and 19% Fe). The lowest vibration that adds 0.1 or more is at 82 cm⁻¹ (61% Fe and 38% F), and adds 0.11. The polar vibrations' mean frequency, weighted by what each adds and taken over inverse squares, is 234 cm⁻¹.", "The lowest optical vibration's kinetic energy is 100% F, and the highest one's 73% F and 25% Fe.", "Where the gap without exact exchange is narrow or closed, as it is here, HSE06's electronic permittivity can be far off.", "For comparison, the crystal was relaxed again and calculated wholly in PBEsol, with a U of 3.5 eV on Fe. Its volume there is 0.6% larger. Its gap on the k-mesh is then 0.90 eV. That gives a mean electronic permittivity of 2.94 and a static one of 8.75, with the lowest vibration at 68 cm⁻¹. That relaxation, and any run in PBEsol with phonons or Berry phases, count in this record's times, but not in its values."]}, "run_times": {"this_property": ["r²SCAN+U finite-difference Γ-point phonons with their ground state (18 atoms, 144 k-points, spin-polarised): 17 min on 16 vCPUs (AMD EPYC).", "r²SCAN+U single point with Berry-phase polarisation, 43 runs (18 atoms, 256 k-points, spin-polarised): 21 to 78 s each on 16 vCPUs, summing to 33 min.", "HSE06 single point (18 atoms, 48 k-points, spin-polarised): 22 min on 16 vCPUs (AMD EPYC).", "HSE06 DFPT permittivity and Born charges with their ground state (18 atoms, 48 k-points, further k-points of its own for the field's response, spin-polarised): 9.7 min on 32 vCPUs (AMD EPYC).", "PBEsol+U single point, 4 runs (18 atoms, spin-polarised): from 10 s (32 k-points, light settings) to 17 s (48 k-points) on 4 vCPUs (AMD EPYC), summing to 55 s.", "PBEsol+U single point (18 atoms, 256 k-points, spin-polarised): 27 s on 16 vCPUs (AMD EPYC).", "PBEsol+U search for the lowest filling of the orbitals, 2 runs (18 atoms, 16 k-points, spin-polarised, light settings): 10 to 47 s each on 4 vCPUs (AMD EPYC).", "PBEsol+U relaxation, 2 runs (18 atoms, spin-polarised): 14 s (192 k-points, 2 steps) and 25 s (100 k-points, 9 steps) on 16 vCPUs (AMD EPYC).", "PBEsol+U single point with band energies, 2 runs (18 atoms, 192 k-points, spin-polarised): 20 s (bands at 45 k-points) and 26 s (bands at 106 k-points) on 16 vCPUs (AMD EPYC).", "PBEsol+U DFPT Γ-point phonons, permittivity and Born charges with their ground state (18 atoms, 144 k-points, 576-point k-mesh for the field's response in a reduced basis, spin-polarised): 40 min on 16 vCPUs (AMD EPYC).", "Together these used 36 vCPU-hours."]}}